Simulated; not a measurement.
{"material": "amorphous SiO₂/largely crystalline HfO₂ with an oxide layer of 50% U and 50% Zr", "family": "dipole layers between amorphous silica and largely crystalline hafnia", "design": {"dopant": "U", "codopant": "Zr", "share": 50}, "added_cations_1e14_per_cm2": {"U": 3.63, "Zr": 3.63}, "method": "Learned potentials made this structure. NEP89 quenched the two films, and PET-MAD relaxed them, and then, with every mass set to 25 u, melted the middle of the stack at 5000 K, held it at 3200 K for 4.5 ps, cooled it to 1400 K in 9 ps and then to 100 K, and relaxed it. r²SCAN at 500 eV (PAW, Γ point, dipole correction) then relaxed it for up to 12 steps, towards 0.12 eV/Å. Atoms tagged 0 stayed where the potentials put them, and those tagged 2 moved as one body. The undoped stacks' and crystalline oxides' values were calculated beforehand in the DFT code, with the same PAW files. A threshold shift is the vacuum step of a blank, which is the same stack with a layer of HfO₂, less this stack's.", "check_against_measurements": "This method missed its check: for six elements, differences between mean shifts were 0.32 V off, where 0.25 was allowed and predicting no change gives 0.44. That supports a large change's direction, and not its size. The other quantities are unchecked. No measured shift was compared for U. No measured shift was compared for Zr.", "limits": "There is no silicon channel, gate metal or fixed charge, and the layer was put at the interface by hand. The potentials have no explicit long-range electrostatics. PET-MAD's energies favour large dipoles more than r²SCAN's do, so it probably exaggerates differences between layers. The slab's free faces can set its gap. The melt's height is fixed by an assumed volume for each oxide, which the added thickness mostly repeats.", "note": "This is one small glass. Its step scatters from glass to glass by 0.6 to 1.2 V, depending on the layer, so only the mean of many is a prediction. A state's shares are as the DFT code divides it among the atoms, and another division would give other shares.", "zero_of_the_shifts": "The blank only adds HfO₂ to HfO₂, which should shift nothing, yet its vacuum step lies 0.26 ± 0.05 V from that of the stack with no layer, for an unknown cause. So the zero of these shifts is unsure by about that much, and those from the blank were mostly more negative than the measured ones. This layer's mean shift is negative from the blank and positive from the stack with no layer, so the calculation doesn't show which way it moves a threshold.", "threshold_shift_of_all_cells_V": {"mean": -0.184, "standard_error": 0.067, "cells": 123, "mean_from_the_stack_with_no_layer": 0.084}, "r2SCAN": {"vacuum_step_hafnia_less_silica_eV": -1.725, "slab_gap_eV": 1.604, "highest_filled_state_shares": {"O": 0.91, "Si": 0.01, "Hf": 0.01, "Zr": 0.01, "U": 0.05}, "lowest_empty_state_shares": {"O": 0.14, "Si": 0.0, "Hf": 0.01, "Zr": 0.0, "U": 0.85}, "threshold_shift_V": 0.749, "largest_force_left_eV_per_angstrom": 0.099, "dopants": {"U": {"effective_coordination_number": 4.69, "oxygen_bond_angstrom": 2.048, "share_of_its_oxygens_on_Si": 0.05, "share_of_its_oxygens_on_Hf": 0.6}, "Zr": {"effective_coordination_number": 5.2, "oxygen_bond_angstrom": 2.083, "share_of_its_oxygens_on_Si": 0.21, "share_of_its_oxygens_on_Hf": 0.47}}, "Si_O_Si_bridges": 44, "oxygens_on_one_Si": 8, "O_O_bonds": 0}, "structure_from_the_learned_potentials": {"cell_angstrom": [10.5, 10.5, 30.0], "elements": "O O O O O O Si O Si Si Si O O O O O Si Si Si O O O O O O Si Si Si O O O Si O O O O Si O O O O Si O O O O Si Si O O Si Si O O Si O O O O O Si Si Si Si O O O Si O O O Si O O Hf O O Hf O Hf O O O Hf O Hf O O O O Hf O Hf Hf Hf Hf O O O O O O Hf O O O Hf O Hf O O O O Hf O O Hf Hf O O O Hf O O Hf O Hf O O O Hf Hf O O O Hf Hf O O O O Hf O O O Zr O O U O O O O Zr O Zr O O O U O O Zr O O O O O U O O U", "tags": "1011100110110100010100100110001000010111100100001000111100111110010101012111221222212211122121112112112221111211222212122112211221112212211122211111111111111111111111111111", "positions_angstrom": [[8.322, 2.515, 10.04], [5.072, 6.774, 6.488], [5.304, 6.427, 10.055], [8.352, 4.399, 11.867], [1.546, 8.256, 11.835], [7.881, 7.636, 6.151], [1.552, 8.604, 6.493], [6.067, 8.73, 10.684], [3.995, 5.502, 9.911], [4.148, 9.952, 6.326], [8.97, 0.317, 13.305], [9.163, 7.878, 16.443], [2.979, 3.093, 6.395], [3.783, 2.342, 12.251], [3.766, 5.393, 8.218], [9.77, 1.144, 8.583], [4.413, 2.364, 6.627], [5.745, 10.309, 10.604], [8.202, 1.289, 8.987], [4.456, 4.114, 10.589], [1.189, 4.68, 7.977], [5.832, 3.13, 6.319], [8.869, 3.251, 19.2], [2.469, 7.542, 7.358], [9.342, 5.638, 5.43], [1.342, 6.816, 11.154], [3.812, 0.816, 12.724], [9.357, 4.074, 5.876], [6.7, 7.83, 8.342], [0.802, 9.751, 7.357], [2.78, 6.007, 10.945], [0.252, 5.694, 8.838], [4.373, 0.968, 5.779], [9.897, 6.681, 7.838], [2.63, 5.498, 5.895], [7.935, 6.726, 10.579], [3.447, 0.871, 8.78], [5.284, 0.088, 12.184], [0.772, 10.057, 10.084], [6.345, 2.667, 11.705], [0.98, 6.907, 9.594], [7.42, 2.819, 6.599], [1.883, 1.278, 8.597], [5.191, 4.324, 13.334], [0.444, 3.66, 5.789], [4.423, 2.023, 8.215], [1.805, 4.212, 6.52], [0.62, 0.262, 8.596], [4.275, 0.656, 14.263], [3.784, 10.035, 7.918], [9.432, 7.019, 6.298], [6.34, 7.835, 6.765], [2.418, 0.136, 12.237], [9.749, 4.887, 9.774], [6.571, 7.397, 9.915], [3.894, 1.346, 17.403], [8.34, 2.939, 5.19], [7.462, 1.465, 7.532], [2.127, 7.436, 15.481], [4.28, 0.398, 10.105], [4.946, 3.454, 12.008], [9.073, 5.606, 11.071], [3.764, 7.531, 15.515], [3.541, 6.37, 6.943], [8.438, 3.956, 7.275], [7.089, 0.344, 9.807], [2.795, 9.296, 5.621], [7.947, 2.84, 11.588], [5.598, 9.187, 6.201], [7.65, 9.887, 13.238], [0.24, 7.899, 5.754], [1.114, 9.822, 11.682], [7.806, 3.071, 22.791], [0.895, 6.635, 18.973], [2.396, 6.664, 20.669], [6.539, 8.129, 17.527], [7.806, 10.072, 22.792], [3.967, 1.317, 23.288], [0.906, 3.366, 19.009], [1.302, 6.566, 24.384], [7.85, 1.319, 24.749], [10.334, 6.568, 22.99], [10.333, 3.068, 22.992], [5.848, 9.912, 14.227], [2.597, 4.817, 24.76], [1.302, 3.066, 24.384], [8.9, 1.242, 20.92], [3.454, 3.226, 15.34], [1.106, 5.006, 20.916], [7.849, 4.818, 24.747], [6.557, 3.066, 24.378], [1.168, 8.275, 20.96], [9.22, 4.817, 23.276], [2.149, 3.273, 20.769], [7.494, 2.946, 20.664], [7.532, 10.028, 20.58], [0.156, 1.317, 24.804], [3.686, 4.868, 21.125], [4.578, 4.218, 17.373], [5.41, 1.316, 24.81], [6.375, 4.709, 20.959], [6.347, 6.116, 18.901], [1.303, 10.066, 24.384], [0.155, 4.818, 24.806], [2.556, 6.57, 22.802], [4.624, 8.39, 14.44], [10.253, 1.604, 19.19], [8.942, 4.882, 21.147], [4.938, 4.666, 19.381], [10.332, 10.066, 22.993], [3.786, 6.515, 19.109], [3.678, 1.192, 21.099], [5.08, 10.066, 22.997], [6.556, 6.565, 24.377], [2.597, 1.32, 24.761], [5.409, 8.315, 24.809], [4.794, 1.351, 19.402], [9.22, 1.317, 23.276], [6.38, 1.212, 20.89], [2.555, 3.071, 22.801], [7.807, 6.57, 22.791], [7.479, 6.411, 20.748], [9.112, 1.257, 17.437], [2.597, 8.319, 24.758], [3.969, 8.316, 23.287], [8.919, 8.402, 21.179], [10.123, 4.933, 19.404], [5.409, 4.816, 24.809], [7.849, 8.318, 24.746], [0.402, 10.211, 19.662], [2.102, 10.176, 20.791], [10.195, 8.365, 19.517], [0.155, 8.315, 24.806], [5.08, 3.066, 22.997], [3.939, 8.41, 16.969], [6.557, 10.065, 24.378], [9.22, 8.316, 23.276], [7.146, 2.726, 15.614], [6.045, 2.931, 19.168], [6.41, 8.182, 20.612], [5.081, 6.566, 22.995], [3.967, 4.816, 23.288], [2.555, 10.073, 22.802], [3.716, 8.306, 21.064], [3.466, 3.087, 19.286], [7.86, 6.487, 17.27], [9.695, 5.348, 17.307], [1.143, 1.566, 20.907], [5.098, 8.18, 18.895], [6.767, 10.205, 15.939], [5.858, 10.11, 19.077], [8.545, 9.585, 18.834], [7.033, 5.305, 16.04], [8.529, 9.943, 16.655], [9.296, 4.145, 14.483], [5.346, 4.374, 15.371], [9.271, 0.543, 14.903], [3.197, 9.925, 19.042], [4.416, 6.088, 15.535], [2.616, 3.255, 17.057], [1.373, 1.236, 17.855], [8.682, 1.798, 12.61], [0.693, 6.833, 16.811], [8.82, 6.67, 19.254], [0.478, 2.897, 16.117], [1.818, 10.478, 15.436], [0.803, 8.722, 17.602], [10.436, 6.201, 11.829], [2.438, 10.182, 17.099], [1.911, 5.079, 17.016], [10.282, 10.192, 12.532], [9.063, 2.899, 15.803]]}, "structure_after_r2SCAN": {"cell_angstrom": [10.5, 10.5, 30.0], "elements": "O O O O O O Si O Si Si Si O O O O O Si Si Si O O O O O O Si Si Si O O O Si O O O O Si O O O O Si O O O O Si Si O O Si Si O O Si O O O O O Si Si Si Si O O O Si O O O Si O O Hf O O Hf O Hf O O O Hf O Hf O O O O Hf O Hf Hf Hf Hf O O O O O O Hf O O O Hf O Hf O O O O Hf O O Hf Hf O O O Hf O O Hf O Hf O O O Hf Hf O O O Hf Hf O O O O Hf O O O Zr O O U O O O O Zr O Zr O O O U O O Zr O O O O O U O O U", "tags": "1011100110110100010100100110001000010111100100001000111100111110010101012111221222212211122121112112112221111211222212122112211221112212211122211111111111111111111111111111", "positions_angstrom": [[8.264, 2.613, 9.904], [5.072, 6.774, 6.488], [5.331, 6.393, 10.063], [8.282, 4.461, 11.801], [1.592, 8.248, 11.816], [7.881, 7.636, 6.151], [1.552, 8.604, 6.493], [6.034, 8.74, 10.671], [4.005, 5.491, 9.894], [4.148, 9.952, 6.326], [9.073, 0.447, 13.133], [9.375, 8.107, 16.157], [2.979, 3.093, 6.395], [3.829, 2.351, 12.295], [3.766, 5.393, 8.218], [9.77, 1.144, 8.583], [4.413, 2.364, 6.627], [5.764, 10.325, 10.586], [8.202, 1.289, 8.987], [4.422, 4.058, 10.502], [1.189, 4.68, 7.977], [5.832, 3.13, 6.319], [9.117, 3.438, 18.834], [2.469, 7.542, 7.358], [9.342, 5.638, 5.43], [1.366, 6.806, 11.143], [3.837, 0.814, 12.726], [9.357, 4.074, 5.876], [6.7, 7.83, 8.342], [0.802, 9.751, 7.357], [2.8, 5.992, 10.942], [0.252, 5.694, 8.838], [4.373, 0.968, 5.779], [9.897, 6.681, 7.838], [2.63, 5.498, 5.895], [7.954, 6.795, 10.569], [3.447, 0.871, 8.78], [5.334, 0.156, 12.168], [0.818, 10.018, 10.045], [6.35, 2.638, 11.619], [0.997, 6.899, 9.588], [7.42, 2.819, 6.599], [1.883, 1.278, 8.597], [5.298, 4.427, 13.132], [0.444, 3.66, 5.789], [4.423, 2.023, 8.215], [1.805, 4.212, 6.52], [0.62, 0.262, 8.596], [4.266, 0.558, 14.272], [3.784, 10.035, 7.918], [9.432, 7.019, 6.298], [6.34, 7.835, 6.765], [2.481, 0.13, 12.174], [9.744, 4.909, 9.778], [6.565, 7.406, 9.913], [4.144, 1.453, 17.057], [8.34, 2.939, 5.19], [7.462, 1.465, 7.532], [2.348, 7.581, 15.09], [4.303, 0.409, 10.096], [4.965, 3.451, 11.914], [9.07, 5.659, 11.056], [3.983, 7.592, 15.205], [3.541, 6.37, 6.943], [8.438, 3.956, 7.275], [7.142, 0.332, 9.834], [2.795, 9.296, 5.621], [7.934, 2.91, 11.458], [5.598, 9.187, 6.201], [7.775, 9.986, 13.118], [0.24, 7.899, 5.754], [1.182, 9.81, 11.628], [8.06, 3.246, 22.424], [1.116, 6.814, 18.641], [2.62, 6.821, 20.306], [6.685, 8.291, 17.178], [8.059, 10.247, 22.424], [4.221, 1.492, 22.921], [1.151, 3.544, 18.661], [1.556, 6.741, 24.016], [8.104, 1.494, 24.381], [10.588, 6.743, 22.622], [10.587, 3.243, 22.624], [6.006, 9.985, 14.111], [2.851, 4.992, 24.392], [1.556, 3.241, 24.016], [9.158, 1.424, 20.568], [3.613, 3.325, 15.057], [1.345, 5.176, 20.57], [8.103, 4.994, 24.379], [6.81, 3.241, 24.011], [1.43, 8.447, 20.609], [9.473, 4.992, 22.908], [2.402, 3.444, 20.421], [7.74, 3.11, 20.299], [7.762, 10.187, 20.237], [0.41, 1.492, 24.437], [3.928, 5.037, 20.76], [4.791, 4.339, 17.053], [5.664, 1.491, 24.442], [6.622, 4.871, 20.598], [6.567, 6.31, 18.566], [1.556, 10.241, 24.017], [0.409, 4.993, 24.438], [2.81, 6.745, 22.435], [4.918, 8.377, 14.135], [10.518, 1.771, 18.874], [9.191, 5.07, 20.781], [5.185, 4.819, 19.031], [10.586, 10.241, 22.625], [4.017, 6.682, 18.751], [3.939, 1.353, 20.73], [5.334, 10.242, 22.629], [6.81, 6.74, 24.01], [2.851, 1.495, 24.393], [5.663, 8.49, 24.442], [5.036, 1.498, 19.017], [9.474, 1.492, 22.909], [6.633, 1.382, 20.526], [2.808, 3.246, 22.433], [8.061, 6.746, 22.424], [7.717, 6.587, 20.395], [9.355, 1.486, 17.138], [2.851, 8.494, 24.39], [4.223, 8.491, 22.919], [9.173, 8.569, 20.817], [10.363, 5.114, 19.055], [5.663, 4.991, 24.442], [8.102, 8.493, 24.378], [0.662, 10.38, 19.322], [2.379, 10.341, 20.411], [10.452, 8.546, 19.175], [0.409, 8.49, 24.438], [5.334, 3.242, 22.629], [4.137, 8.536, 16.619], [6.81, 10.24, 24.011], [9.474, 8.492, 22.908], [7.317, 2.969, 15.348], [6.297, 3.09, 18.802], [6.65, 8.353, 20.285], [5.335, 6.741, 22.627], [4.221, 4.991, 22.92], [2.808, 10.248, 22.434], [3.977, 8.469, 20.675], [3.709, 3.234, 18.94], [8.083, 6.694, 16.939], [9.899, 5.514, 16.936], [1.408, 1.737, 20.556], [5.287, 8.36, 18.575], [6.951, 10.41, 15.779], [6.134, 10.256, 18.745], [8.803, 9.776, 18.5], [7.258, 5.571, 15.66], [8.751, 10.144, 16.382], [9.491, 4.228, 14.204], [5.623, 4.469, 15.128], [9.412, 0.796, 14.696], [3.5, 10.074, 18.682], [4.583, 6.144, 15.285], [2.752, 3.439, 16.728], [1.626, 1.39, 17.513], [8.767, 1.87, 12.384], [0.949, 7.016, 16.457], [9.053, 6.855, 18.898], [0.784, 3.156, 15.807], [1.751, 10.613, 15.148], [1.122, 8.888, 17.264], [10.441, 6.226, 11.82], [2.698, 10.371, 16.658], [2.15, 5.331, 16.756], [10.36, 10.23, 12.447], [9.272, 3.124, 15.608]]}, "run_times": ["melt and quench of 2 cells with the learned potential PET-MAD, 64 runs (172 atoms): 4,223 to 6,069 s each on 4 vCPUs (AMD EPYC).", "r²SCAN relaxation, 127 runs (172 atoms): 439 to 5,403 s each on 16 vCPUs (AMD EPYC, Intel Xeon).", "HSE06 single point, 4 runs (172 atoms): 706 to 1,193 s each on 16 vCPUs (AMD EPYC, Intel Xeon)."]}